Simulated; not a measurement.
{"title": "Selective deposition: binding and first reactions of CF₃COOH [trifluoroacetic acid] on amorphous SiO₂ with 4.1 OH per nm²", "notation": "A star marks what is bound to the surface.", "series": [{"series": "Selective deposition: CF₃COOH [trifluoroacetic acid] on each surface", "what_changes": "the surface"}, {"series": "Selective deposition: each inhibitor on amorphous SiO₂ with 4.1 OH per nm²", "what_changes": "the inhibitor"}], "method": {"slab": "The slab was cut from a glass that the learned potential PET-MAD-S 1.6 quenched from the melt, and that r²SCAN+rVV10 relaxed to zero stress. Its lower part is held, and the cut bonds there are capped with H or OH. That potential chose which silanols to condense, and annealed the top, and r²SCAN+rVV10 then chose among several forms. For this record DFT relaxed all but the 34 held atoms of the slab's 101 (Si₂₉H₁₂O₆₀), in a periodic cell of 12.05 by 12.04 Å at 91° (1.45 nm²) that is 30 Å high.", "dft": "Plane-wave PAW DFT, with a cutoff of 570 eV (around which the plane waves fade out), the Γ point alone, Gaussian smearing of 0.01 eV and a dipole correction. Each gas is one molecule in a box, at the same cutoff. Structures were converged on r²SCAN+rVV10's own forces, to 0.03 eV/Å unless a doubt says otherwise, by our optimiser, in which a learned potential only chooses the next point. Each energy is then a single point with a search for lower electronic states, magnetic ones included. The values in HSE06-D3(BJ), optB88-vdW, rev-vdW-DF2 and ωB97M-V are such single points on r²SCAN+rVV10's structures, and not those methods' own minima or saddles.", "search_for_poses": "Poses of the whole molecule were proposed by the learned potential PET-MAD-S 1.6.0 and another learned potential, from 240 starts and by brief heating. DFT relaxed 6 of the lowest. The bound state is the lowest that stayed whole, of those and of the reactions' own starts, and a lower one may exist.", "search_for_reactions": "The sorts of reaction were chosen by rule, from the molecule's groups and the face's sites. Each was searched with the potential PET-MAD (PET-MAD-S 1.6, learned from r²SCAN without spin), with D3(BJ) added, from many docked starts at a few sites of each kind and from the lowest poses, by climbing from half-made bonds and by driving them. A second search with a learned potential proposed further paths. DFT followed the likeliest paths of the likeliest sorts, going by their tops and by how firmly their products are held. A product is its own path's, and a lower one may lie at another site. A saddle has a negative curvature in DFT, and was followed down on both sides. No barrier was searched for between the gas, the bound state and a path's own start. A lower path, or another reaction altogether, may exist.", "warnings": "The optimiser's points go through the program's interface for dynamics, which can warn of a trajectory's energy whenever the search jumps to an unrelated structure. A real change of electronic state at a given structure shows against its single point, and is then listed as a doubt.", "states": "All of these are r²SCAN+rVV10's, unless a key names another method. An atom's number is its place in the cell, and a bonded neighbour is any atom within about 1.3 times the sum of the covalent radii, which at a saddle can be a mere contact. Energies count from the surface before the step, with any arriving gas far away. An imaginary wavenumber is from DFT's curvature along a direction that the optimiser's model gave, so its size is a lower limit. A slab's gap and edges are those of the whole thin slab at its k-points, surface states and underside included, so they aren't the material's own. Where a molecule has no bound empty level, its LUMO is a state of its box. The dipole is the whole cell's, and is positive where its positive end is on top. Lists of vibrations hold the other atoms still, and so can give a smaller imaginary one. Positions are those of the molecule and the atoms that hold it, with the vacuum along +z."}, "known_errors": ["This method's transition states missed our check against measurements: r²SCAN+rVV10 put 18 of 19, mostly of small molecules on silicon and metals, lower against the gas than experiments do, and was off by 0.38 eV on average (76% of their mean size, or 3.7 decades in a rate at 250 °C), and rev-vdW-DF2 by 0.30 eV (59%). A second check judged r²SCAN+rVV10's mean errors by pass marks that we fixed beforehand. Its measurements are mostly of small molecules, and its desorptions mostly of weakly bound ones, near 200 K. The 55 free-energy barriers to desorption from metals were 22% off, mostly too high, which passes, but is no better than guessing one value for all (rev-vdW-DF2 was 30% off, mostly too low, and misses). Without Au and Ag r²SCAN+rVV10's error is 32%, which would miss. The 31 on bare oxides and graphite were 18% off, which passes (rev-vdW-DF2 was 29% off, and misses). The 20 prefactors of desorption were 1.5 decades off, mostly too high, which only just passes, but is no better than guessing one value for all. The 16 free-energy barriers to a first reaction on metals were 26% off, mostly too low, which misses (rev-vdW-DF2 was 26% off, mostly too low, and misses). The 14 free-energy barriers to a layer's decomposition on metals were 51% off, mostly too high, which misses, and is no better than guessing one value for all (rev-vdW-DF2 was 50% off, and misses). The worst was four times too high, in a perfect layer that left its fragments no free site, and 3 more layers gave no value. The 10 chances that a precursor reacts at a collision were 4.2 decades off, too high in 8, which misses, and is no better than guessing one value for all (rev-vdW-DF2 was 4.0 decades off, too high in 8, and misses). About half of those references are our estimates from the dose that saturates a face, whereas the calculation is for its best site. The 12 chances that H₂ or CH₄ reacts at a collision with a metal were 1.6 decades off, too high in 12, which passes (rev-vdW-DF2 was 1.0 decades off, too high in 10, and passes). The 43 full layers' densities were 27% off, which misses. On metals the outcome was right for 42 of 43 molecules that react on heating, and 18 of 27 that leave whole, which misses. Another 5 of its slowest cases hadn't ended. No rate was checked for a precursor of Mo, Ru or Hf, on a native oxide, or for any precursor on a layer.", "In r²SCAN+rVV10, 39 bound states moved by 0.02 eV on average (1% of the binding), and by 0.2 eV at most. The tops of 34 fastest reactions moved by 0.11 eV (11% of the barrier): four were lower by 0.1 to 0.5 eV, and three were higher, the worst by 0.8 and 1.2 eV. Once a slower reaction's top fell by 0.5 eV, which made it the fastest. Both searches share their potentials and their rules for sites, so they can miss the same path.", "Outside the rates, energies are electronic ones, extrapolated to no smearing, with no zero-point, thermal or entropy terms and no spin–orbit coupling. They hold for this slab and coverage, and the slab's size wasn't varied for this case.", "The face is one ideal slab, without steps, defects or impurities other than any that its description names, and it carries one such molecule in each cell.", "These are calculated steps on ideal slabs, and no forecast of whether or where a film grows, even where the methods agree. A rule that we built on such steps called 22 of 50 published cases of selective deposition rightly (44%), where always saying “no selectivity” gets 25.", "The SiO₂ slab isn't in its lowest form. The values here count from the slab as it was prepared, unless they say otherwise."], "doubts": ["This is one patch of 1.5 nm² of one glass, whose sites differ from each other and from other patches'. It has strained small rings, and hollows about 5 Å deep."], "binding": {"value": {"quantity": "adsorption energy, which is negative where it binds. With its sign turned it's the barrier to desorption, if none lies in the way of adsorption", "eV": {"r²SCAN+rVV10": -1.03, "HSE06-D3(BJ)": -0.98, "optB88-vdW": -1.11, "rev-vdW-DF2": -0.92, "ωB97M-V": -0.98}, "agreement": "The slab's 5 methods with dispersion agree on the sign, and span 0.19 eV, or 18% of r²SCAN+rVV10's value."}, "relaxed_poses_above_the_lowest_in_r²SCAN+rVV10_eV": "0.00, 0.00, 0.00, 0.14, 0.19, 0.20. These are the relaxations' own energies, before any search for a lower magnetic state.", "held_by": "1 hydrogen bond between its H and the face's O and 1 hydrogen bond between its O and the face's H", "shortest_distances_Å": {"its H to the face's O": 1.69, "its O to the face's H": 1.75}, "its_most_stretched_bond": "O–H, by 3%", "states": {"the surface alone": {"bonded_neighbours_Å": {"O92": "H93 0.96, Si71 1.62", "H101": "O100 0.96"}, "bader_charges_e": {"O92": -1.44, "H101": 0.62}, "gap_eV": {"r²SCAN+rVV10": 6.22, "HSE06-D3(BJ)": 7.34}, "band_edges_from_the_vacuum_eV": {"r²SCAN+rVV10": {"highest_filled": -8.15, "lowest_empty": -1.93}, "HSE06-D3(BJ)": {"highest_filled": -9.09, "lowest_empty": -1.75}}, "dipole_e_Å": -0.49}, "the free molecule": {"bonded_neighbours_Å": {"O104": "C103 1.19", "F106": "C105 1.34", "H109": "O102 0.97"}, "bader_charges_e": {"O104": -1.18, "F106": -0.66, "H109": 0.61}, "homo_lumo_gap_eV": {"r²SCAN+rVV10": 5.75, "HSE06-D3(BJ)": 7.22}}, "the bound molecule": {"bonded_neighbours_Å": {"O92": "H93 0.96, Si71 1.64", "H101": "O100 0.97", "O104": "C103 1.21", "F106": "C105 1.34", "H109": "O102 1.00"}, "bader_charges_e": {"O92": -1.42, "H101": 0.67, "O104": -1.23, "F106": -0.65, "H109": 0.65, "sum over the atoms from the gas": -0.03}, "gap_eV": {"r²SCAN+rVV10": 5.63, "HSE06-D3(BJ)": 7.08}, "dipole_e_Å": -0.62}}, "vibrations": {"method": "r²SCAN+rVV10, harmonic, with imaginary wavenumbers written as negative", "moving_atoms": "C2H3F3O3", "zero_point_energy_less_the_reactants_eV": 0.06, "wavenumbers_per_cm": [3809, 3476, 3113, 1782, 1485, 1333, 1198, 1175, 1160, 1011, 975, 909, 816, 776, 704, 700, 593, 584, 514, 434, 400, 381, 301, 250, 237, 206, 109, 83, 65, 51, 48, 39, 15]}, "positions_Å": "Si71 -1.76 0.67 14.44; O92 -0.80 0.77 15.77; H93 -1.02 1.48 16.39; O100 -0.95 5.36 15.87; H101 -0.21 4.73 15.92; O102 1.80 1.35 15.45; C103 1.80 2.65 15.60; O104 0.84 3.34 15.88; C105 3.22 3.25 15.44; F106 3.95 2.91 16.51; F107 3.83 2.78 14.35; F108 3.16 4.57 15.37; H109 0.86 1.03 15.58"}, "reactions": [{"sort": "condensation of its O–H with the face's O–H group", "equation": "OH* + CF₃COOH → O₂CCF₃* + H₂O", "reacting_bonds": {"where_the_path's_search_began": "in place of an OH bonded to one Si, with the acid's other O binding", "bonds_to_form": ["H109–O92", "Si71–O104"], "bonds_to_break": ["O102–H109", "Si71–O92"]}, "outcome": "Two saddles were found on the path. The product has a lower form, which a learned potential found and DFT relaxed, and the way to it wasn't calculated.", "clusters": "A value “on a cluster” is the slab's in ωB97M-V, plus the named method's less ωB97M-V's on C2H5F3O6Si, which is cut from each structure around the reacting atoms, with H on its 3 cut bonds. A gas is its own cluster. Those runs are the DFT code's, all-electron and scalar-relativistic, with the functionals in x2c-TZVPPall with added diffuse functions, and with no counterpoise correction. CCSD(T) is on restricted Hartree–Fock orbitals, with a frozen core and frozen natural orbitals, in x2c-TZVPPall, and MP2 adds the step to x2c-QZVPPall with diffuse functions, without extrapolating. Whatever the cluster leaves out, such as most of a molecule's binding by dispersion, stays the hybrid's. As a test of the cut, the change from r²SCAN+rVV10 to ωB97M-V in the barrier differs by 0.01 eV between cluster and slab, or 1% of that value.", "values": [{"quantity": "barrier, from the bound molecule to the highest saddle", "eV": {"r²SCAN+rVV10": 1.1, "HSE06-D3(BJ)": 1.17, "optB88-vdW": 1.17, "rev-vdW-DF2": 1.1, "ωB97M-V": 1.18}, "agreement": "The slab's 5 methods with dispersion span 0.08 eV, or 7% of r²SCAN+rVV10's value."}, {"quantity": "energy of the highest saddle, from the reactants apart", "eV": {"r²SCAN+rVV10": 0.07, "CCSD(T) on a cluster": 0.27, "HSE06-D3(BJ)": 0.19, "optB88-vdW": 0.06, "rev-vdW-DF2": 0.17, "ωB97M-V": 0.2}, "agreement": "The slab's 5 methods with dispersion agree on the sign, and span 0.14 eV, about a value near zero."}, {"quantity": "reaction energy with all the products on the surface, from the reactants apart", "eV": {"r²SCAN+rVV10": -0.55, "CCSD(T) on a cluster": -0.52, "HSE06-D3(BJ)": -0.52, "optB88-vdW": -0.62, "rev-vdW-DF2": -0.47, "ωB97M-V": -0.51}, "agreement": "The slab's 5 methods with dispersion agree on the sign, and span 0.15 eV, or 27% of r²SCAN+rVV10's value."}, {"quantity": "reaction energy with the by-product in the gas, from the reactants apart", "eV": {"r²SCAN+rVV10": 0.11, "CCSD(T) on a cluster": 0.06, "HSE06-D3(BJ)": 0.11, "optB88-vdW": 0.03, "rev-vdW-DF2": 0.14, "ωB97M-V": 0.08}, "agreement": "The slab's 5 methods with dispersion agree on the sign, and span 0.11 eV, or 100% of r²SCAN+rVV10's value."}, {"quantity": "the same, with the product in its settled form", "eV": {"r²SCAN+rVV10": -0.07, "HSE06-D3(BJ)": -0.09, "optB88-vdW": -0.14, "rev-vdW-DF2": -0.05, "ωB97M-V": -0.08}, "agreement": "The slab's 5 methods with dispersion agree on the sign, and span 0.09 eV, about a value near zero."}, {"quantity": "desorption energy of the by-product, which includes the surface's relaxation afterwards, with no barrier searched for", "eV": {"r²SCAN+rVV10": 0.67, "CCSD(T) on a cluster": 0.58, "HSE06-D3(BJ)": 0.63, "optB88-vdW": 0.65, "rev-vdW-DF2": 0.6, "ωB97M-V": 0.59}, "agreement": "The slab's 5 methods with dispersion agree on the sign, and span 0.08 eV, or 12% of r²SCAN+rVV10's value."}], "states": [{"state": "the path's start", "is": "a minimum", "energy_eV": -0.9, "lengths_Å": {"H109–O92": 1.63, "Si71–O104": 4.02, "O102–H109": 1.01, "Si71–O92": 1.64}, "bonded_neighbours_Å": {"Si71": "O78 1.60, O65 1.61, O66 1.64, O92 1.64", "O92": "H93 0.96, Si71 1.64", "O102": "H109 1.01, C103 1.33", "O104": "C103 1.20", "H109": "O102 1.01"}, "bader_charges_e": {"Si71": 3.35, "O92": -1.43, "O102": -1.21, "O104": -1.2, "H109": 0.66, "sum over the atoms from the gas": -0.04}, "gap_eV": {"r²SCAN+rVV10": 5.68, "HSE06-D3(BJ)": 7.14}, "dipole_e_Å": -0.68}, {"state": "saddle 1", "is": "a saddle", "energy_eV": 0.07, "lengths_Å": {"H109–O92": 1.08, "Si71–O104": 1.92, "O102–H109": 1.35, "Si71–O92": 1.81}, "angles_deg": {"O102–H109–O92": 158, "Si71–O92–H109": 117, "O92–Si71–O104": 81}, "imaginary_wavenumber_per_cm": 75, "bonded_neighbours_Å": {"Si71": "O65 1.64, O66 1.64, O78 1.66, O92 1.81, O104 1.92", "O92": "H93 0.97, H109 1.08, Si71 1.81", "O102": "C103 1.24", "O104": "C103 1.27, Si71 1.92", "H109": "O92 1.08"}, "bader_charges_e": {"Si71": 3.35, "O92": -1.35, "O102": -1.2, "O104": -1.32, "H109": 0.66}, "gap_eV": {"r²SCAN+rVV10": 5.23, "HSE06-D3(BJ)": 6.6}, "dipole_e_Å": -0.35}, {"state": "intermediate 1", "is": "a minimum", "energy_eV": -0.31, "lengths_Å": {"H109–O92": 0.98, "Si71–O104": 1.71, "O102–H109": 1.9, "Si71–O92": 2.04}}, {"state": "saddle 2", "is": "a saddle", "energy_eV": -0.18, "lengths_Å": {"H109–O92": 0.99, "Si71–O104": 1.72, "O102–H109": 1.67, "Si71–O92": 2.04}, "angles_deg": {"O102–H109–O92": 149, "Si71–O92–H109": 113, "O92–Si71–O104": 86}, "imaginary_wavenumber_per_cm": 43, "bonded_neighbours_Å": {"Si71": "O78 1.63, O65 1.65, O66 1.65, O104 1.72, O92 2.04", "O92": "H93 0.96, H109 0.99, Si71 2.04", "O102": "C103 1.21", "O104": "C103 1.30, Si71 1.72", "H109": "O92 0.99"}, "bader_charges_e": {"Si71": 3.36, "O92": -1.28, "O102": -1.19, "O104": -1.4, "H109": 0.65}, "gap_eV": {"r²SCAN+rVV10": 5.2, "HSE06-D3(BJ)": 6.59}, "dipole_e_Å": -0.43}, {"state": "the path's end", "is": "a minimum", "energy_eV": -0.55, "lengths_Å": {"H109–O92": 0.97, "Si71–O104": 1.68, "O102–H109": 1.86, "Si71–O92": 3.71}, "bonded_neighbours_Å": {"Si71": "O78 1.59, O65 1.60, O66 1.62, O104 1.68", "O92": "H93 0.96, H109 0.97", "O102": "C103 1.20", "O104": "C103 1.32, Si71 1.68", "H109": "O92 0.97"}, "bader_charges_e": {"Si71": 3.35, "O92": -1.2, "O102": -1.19, "O104": -1.4, "H109": 0.62}, "gap_eV": {"r²SCAN+rVV10": 5.4, "HSE06-D3(BJ)": 6.88}, "dipole_e_Å": -0.66}, {"state": "the surface after the step", "is": "a minimum", "lengths_Å": {"Si71–O104": 1.67}, "bonded_neighbours_Å": {"Si71": "O78 1.60, O65 1.60, O66 1.63, O104 1.67", "O102": "C103 1.19", "O104": "C103 1.33, Si71 1.67"}, "bader_charges_e": {"Si71": 3.35, "O102": -1.17, "O104": -1.41}, "gap_eV": {"r²SCAN+rVV10": 5.55, "HSE06-D3(BJ)": 7.03}, "band_edges_from_the_vacuum_eV": {"r²SCAN+rVV10": {"highest_filled": -8.24, "lowest_empty": -2.7}, "HSE06-D3(BJ)": {"highest_filled": -9.23, "lowest_empty": -2.2}}, "dipole_e_Å": -0.74}, {"state": "the leaving gas", "is": "a molecule of H₂O", "lengths_Å": {"H109–O92": 0.96}, "bonded_neighbours_Å": {"O92": "H93 0.96, H109 0.96", "H109": "O92 0.96"}, "bader_charges_e": {"O92": -1.14, "H109": 0.57}, "homo_lumo_gap_eV": {"r²SCAN+rVV10": 7.22, "HSE06-D3(BJ)": 7.97}}, {"state": "the settled product", "bonded_neighbours_Å": {"Si71": "O78 1.59, O65 1.60, O66 1.63, O104 1.67", "O102": "C103 1.20", "O104": "C103 1.32, Si71 1.67"}, "bader_charges_e": {"Si71": 3.35, "O102": -1.21, "O104": -1.4}, "gap_eV": {"r²SCAN+rVV10": 5.38, "HSE06-D3(BJ)": 6.82}, "dipole_e_Å": -0.82}], "vibrations_at_its_top": {"method": "r²SCAN+rVV10, harmonic, with imaginary wavenumbers written as negative", "moving_atoms": "C2H4F3O5Si", "zero_point_energy_less_the_reactants_eV": 0.02, "wavenumbers_per_cm": [3770, 3722, 3437, 2029, 1733, 1484, 1460, 1242, 1219, 1199, 1082, 1033, 995, 940, 867, 857, 791, 788, 745, 738, 678, 648, 605, 589, 522, 496, 488, 483, 447, 391, 350, 308, 292, 278, 275, 256, 215, 184, 162, 103, 70, 49, 39, 29, -55]}, "positions_Å": {"saddle 1": "O65 10.62 1.80 13.45; O66 10.68 -0.88 13.95; Si71 10.38 0.61 14.55; O78 8.73 0.81 14.62; O92 10.27 0.28 16.33; H93 9.38 0.40 16.67; O102 12.19 1.34 17.27; C103 12.68 1.44 16.14; O104 12.19 1.03 15.04; C105 13.99 2.25 16.01; F106 14.63 2.34 17.16; F107 14.81 1.77 15.09; F108 13.63 3.51 15.63; H109 11.04 0.70 16.95", "the surface after the step": "O65 10.71 1.85 13.39; O66 10.52 -0.81 13.82; Si71 10.29 0.68 14.41; O78 8.79 0.99 14.89; O102 11.72 -1.22 16.44; C103 12.01 -0.06 16.35; O104 11.35 0.88 15.68; C105 13.29 0.54 16.97; F106 13.85 -0.31 17.82; F107 14.17 0.79 15.98; F108 13.04 1.69 17.61"}}, {"sort": "scission of its O–H bond", "equation": "CF₃COOH → O₂CCF₃* + H*, opening one of the face's Si–O bonds", "reacting_bonds": {"where_the_path's_search_began": "with the molecule's H brought to an O atom bonded to two Si, and its O to a Si atom bonded to four O, across the bond between those", "bonds_to_form": ["H109–O80", "O104–Si79"], "bonds_to_break": ["O102–H109", "O80–Si79"]}, "outcome": "One saddle was found on the path. Another proposed path has a saddle 0.30 eV lower in r²SCAN+rVV10, but was passed over, as its product was poorer or its other stages higher or not found. The product has a lower form, which a learned potential found and DFT relaxed, and the way to it wasn't calculated. The reaction energy is that form's.", "values": [{"quantity": "barrier, from the bound molecule to the highest saddle", "eV": {"r²SCAN+rVV10": 1.47, "HSE06-D3(BJ)": 1.54, "optB88-vdW": 1.58, "rev-vdW-DF2": 1.45, "ωB97M-V": 1.53}, "agreement": "The slab's 5 methods with dispersion span 0.13 eV, or 9% of r²SCAN+rVV10's value."}, {"quantity": "energy of the highest saddle, from the reactants apart", "eV": {"r²SCAN+rVV10": 0.45, "HSE06-D3(BJ)": 0.57, "optB88-vdW": 0.46, "rev-vdW-DF2": 0.53, "ωB97M-V": 0.55}, "agreement": "The slab's 5 methods with dispersion agree on the sign, and span 0.12 eV, or 27% of r²SCAN+rVV10's value."}, {"quantity": "reaction energy with all the products on the surface, from the reactants apart", "eV": {"r²SCAN+rVV10": -0.63, "HSE06-D3(BJ)": -0.51, "optB88-vdW": -0.6, "rev-vdW-DF2": -0.44, "ωB97M-V": -0.61}, "agreement": "The slab's 5 methods with dispersion agree on the sign, and span 0.19 eV, or 30% of r²SCAN+rVV10's value."}], "states": [{"state": "the saddle", "is": "a saddle", "energy_eV": 0.45, "lengths_Å": {"H109–O80": 1.03, "O104–Si79": 1.77, "O102–H109": 1.47, "O80–Si79": 1.97}, "angles_deg": {"O102–H109–O80": 154, "Si79–O80–H109": 108, "O80–Si79–O104": 82}, "imaginary_wavenumber_per_cm": 30, "bonded_neighbours_Å": {"Si79": "O70 1.62, O68 1.67, O100 1.69, O104 1.77, O80 1.97", "O80": "H109 1.03, Si75 1.65, Si79 1.97", "O102": "C103 1.22", "O104": "C103 1.29, Si79 1.77", "H109": "O80 1.03"}, "bader_charges_e": {"Si79": 3.33, "O80": -1.55, "O102": -1.19, "O104": -1.37, "H109": 0.67, "sum over the atoms from the gas": -0.13}, "gap_eV": {"r²SCAN+rVV10": 5.43, "HSE06-D3(BJ)": 6.85}, "dipole_e_Å": -0.8}, {"state": "the settled product", "bonded_neighbours_Å": {"Si79": "O68 1.61, O100 1.61, O70 1.61, O104 1.68", "O80": "H109 0.96, Si75 1.62", "O102": "C103 1.20", "O104": "C103 1.32, Si79 1.68", "H109": "O80 0.96"}, "bader_charges_e": {"Si79": 3.34, "O80": -1.43, "O102": -1.2, "O104": -1.4, "H109": 0.62}, "gap_eV": {"r²SCAN+rVV10": 5.5, "HSE06-D3(BJ)": 6.94}, "dipole_e_Å": -0.75}]}], "rates": {"about": "Rates are by transition-state theory, from each named method's energies on r²SCAN+rVV10's structures, with a value for each temperature. The spread is the range of the methods' logarithms. rev-vdW-DF2 and optB88-vdW are close kin, so their agreement shows little. Gases are ideal, with their translation, rigid rotation, symmetry number and spin. Calculated vibrations are r²SCAN+rVV10's harmonic ones, of the whole molecule and of the surface's light atoms that it engages. A small imaginary one counts as real, and any under 50 cm⁻¹ is raised to that. Estimated vibrations come from a rule of ours, which turns a gas's rigid motions into soft vibrations and is fitted to calculated ones, so their prefactors are only typical ones. On 919 calculated states, most of them outside that fit, it misses the free energy's thermal part by 12% on average (about 13-fold in a rate at 280 °C), and by far more with bulky ligands, so it's shifted to match a like calculated state where there is one. Every site is taken to cover 0.2 nm², to match the calculated one, to ignore its neighbours and to trap each molecule that strikes it while it's empty. Desorption follows from that by detailed balance. “At once” marks a constant over kT/h, about 10¹³ s⁻¹, where this theory fails and no spread is given. A reaction's rate is how fast an unreacted site is converted for good, if that were its only reaction. A product can fall back until its by-product leaves, or until a further step uses it up, which is assumed to take a second. Only the time that a site spends unreacted is counted, so a rate can exceed that step's. The rate includes the wait for a molecule, so it can't exceed the collisions, and methods that all reach that limit may still differ on the barrier. Tunnelling, other conformers and a weakly bound molecule's free gliding are left out, so the spread isn't the whole error. These are single steps on an ideal face, and not rates of growth.", "celsius": [150, 250, 350, 450], "gas_pressure_Pa": 10, "log10_collisions_with_a_site_per_second": [4.4, 4.3, 4.3, 4.3], "the_whole_molecule": {"vibrations": "calculated", "entropy_of_adsorption_J_per_mol_K_at_250_C_and_1_bar": -186, "desorption": {"log10_prefactor_per_second_at_250_C": 17.8, "arrhenius_activation_energy_eV_at_250_C": {"r²SCAN+rVV10": 0.93, "rev-vdW-DF2": 0.82, "optB88-vdW": 1.01, "HSE06-D3(BJ)": 0.87, "ωB97M-V": 0.88}, "log10_rate_constant_per_second": {"r²SCAN+rVV10": [6.7, 8.9, 10.3, 11.3], "rev-vdW-DF2": [8.0, 9.9, 11.1, 12.0], "optB88-vdW": [5.7, 8.0, 9.6, 10.7], "HSE06-D3(BJ)": [7.4, 9.4, 10.7, 11.7], "ωB97M-V": [7.3, 9.3, 10.7, 11.6], "spread": [2.3, 1.9, 1.5, 1.3]}}, "log10_share_of_sites_taken_if_it_did_not_react": {"r²SCAN+rVV10": [-2.4, -4.5, -6.0, -7.0], "rev-vdW-DF2": [-3.6, -5.5, -6.8, -7.8], "optB88-vdW": [-1.4, -3.7, -5.3, -6.4], "HSE06-D3(BJ)": [-3.0, -5.1, -6.4, -7.4], "ωB97M-V": [-2.9, -5.0, -6.4, -7.4], "spread": [2.2, 1.8, 1.5, 1.4]}}, "reactions": [{"equation": "OH* + CF₃COOH → O₂CCF₃* + H₂O", "vibrations": "calculated", "over_its_transition_state_from_the_bound_molecule": {"log10_prefactor_per_second_at_250_C": 11.6, "arrhenius_activation_energy_eV_at_250_C": {"r²SCAN+rVV10": 1.04, "rev-vdW-DF2": 1.04, "optB88-vdW": 1.12, "HSE06-D3(BJ)": 1.12, "ωB97M-V": 1.13}, "log10_rate_constant_per_second": {"r²SCAN+rVV10": [-0.9, 1.5, 3.1, 4.3], "rev-vdW-DF2": [-0.9, 1.5, 3.1, 4.3], "optB88-vdW": [-1.8, 0.8, 2.5, 3.8], "HSE06-D3(BJ)": [-1.7, 0.8, 2.5, 3.8], "ωB97M-V": [-1.9, 0.7, 2.5, 3.7], "spread": [1.0, 0.8, 0.6, 0.6]}}, "log10_reverse_rate_constant_per_second": {"r²SCAN+rVV10": [3.9, 5.3, 6.1, 6.8], "rev-vdW-DF2": [3.7, 5.1, 6.0, 6.6], "optB88-vdW": [3.2, 4.7, 5.7, 6.4], "HSE06-D3(BJ)": [2.9, 4.4, 5.4, 6.2], "ωB97M-V": [2.8, 4.4, 5.4, 6.1], "spread": [1.1, 0.9, 0.7, 0.7]}, "desorption_of_its_by_product": {"log10_prefactor_per_second_at_250_C": 15.7, "arrhenius_activation_energy_eV_at_250_C": {"r²SCAN+rVV10": 0.57, "rev-vdW-DF2": 0.51, "optB88-vdW": 0.55, "HSE06-D3(BJ)": 0.53, "ωB97M-V": 0.49}, "log10_rate_constant_per_second": {"r²SCAN+rVV10": [8.9, 10.2, 11.1, 11.7], "rev-vdW-DF2": [9.7, 10.8, 11.6, 12.1], "optB88-vdW": [9.1, 10.4, 11.2, 11.8], "HSE06-D3(BJ)": [9.4, 10.6, 11.4, 12.0], "ωB97M-V": [9.8, 11.0, 11.7, 12.2], "spread": [0.9, 0.8, 0.6, 0.5]}}, "log10_chance_that_a_colliding_molecule_reacts_before_it_leaves": {"r²SCAN+rVV10": [-7.6, -7.4, -7.2, -7.0], "rev-vdW-DF2": [-8.9, -8.4, -8.0, -7.7], "optB88-vdW": [-7.5, -7.3, -7.1, -6.9], "HSE06-D3(BJ)": [-9.1, -8.6, -8.2, -7.9], "ωB97M-V": [-9.2, -8.6, -8.2, -7.9], "spread": [1.7, 1.3, 1.1, 1.0]}, "log10_rate_per_site_per_second_if_it_were_the_only_reaction": {"r²SCAN+rVV10": [-3.2, -3.0, -2.9, -2.7], "rev-vdW-DF2": [-4.5, -4.0, -3.7, -3.5], "optB88-vdW": [-3.1, -2.9, -2.8, -2.7], "HSE06-D3(BJ)": [-4.7, -4.2, -3.9, -3.6], "ωB97M-V": [-4.8, -4.3, -3.9, -3.7], "spread": [1.7, 1.4, 1.1, 1.0]}}, {"equation": "CF₃COOH → O₂CCF₃* + H*, opening one of the face's Si–O bonds", "note": "By r²SCAN+rVV10 at 250 °C its product mostly falls back, so its rate rests on the assumed further step, and would be higher if that is quicker.", "vibrations": "calculated and estimated", "over_its_transition_state_from_the_bound_molecule": {"log10_prefactor_per_second_at_250_C": 11.6, "log10_rate_constant_per_second": {"r²SCAN+rVV10": [-5.4, -2.1, 0.1, 1.7], "rev-vdW-DF2": [-5.1, -1.9, 0.2, 1.8], "optB88-vdW": [-6.6, -3.1, -0.7, 1.0], "HSE06-D3(BJ)": [-6.2, -2.8, -0.5, 1.2], "ωB97M-V": [-6.1, -2.7, -0.4, 1.2], "spread": [1.5, 1.2, 0.9, 0.8]}}, "log10_rate_per_site_per_second_if_it_were_the_only_reaction": {"r²SCAN+rVV10": [-7.9, -9.0, -10.0, -10.7], "rev-vdW-DF2": [-9.8, -10.8, -11.5, -12.0], "optB88-vdW": [-8.2, -9.3, -10.2, -10.9], "HSE06-D3(BJ)": [-9.4, -10.1, -10.9, -11.5], "ωB97M-V": [-9.0, -9.2, -10.2, -10.8], "spread": [1.9, 1.8, 1.5, 1.3]}}]}, "run_times": ["placing of the adsorbate's starts, by geometry alone: 3 s on 4 vCPUs (AMD EPYC).", "relaxations with a learned potential, and not DFT, 2 runs (109 atoms): 2 to 50 s each on one shared H100.", "anneals by molecular dynamics, and relaxations with a learned potential, and not DFT, 3 runs (106 to 109 atoms): 38 to 67 s each on one shared H100.", "search for poses with the learned potential PET-MAD-S 1.6.0 and D3 (109 atoms): 1,891 s on 16 vCPUs (AMD EPYC).", "r²SCAN+rVV10 relaxation, with the learned potential PET-MAD choosing the steps, 13 runs (101 to 109 atoms): 45 to 97 s each on 16 vCPUs (AMD EPYC, Intel Xeon).", "r²SCAN+rVV10 single point, with a search for lower electronic states, 16 runs (101 to 109 atoms): 42 to 194 s each on 16 vCPUs (AMD EPYC, Intel Xeon).", "r²SCAN+rVV10 relaxation of a molecule in the DFT code, with the learned potential PET-MAD choosing the steps, 2 runs (3 to 8 atoms): 21 to 79 s each on 8 vCPUs (AMD EPYC, Intel Xeon).", "r²SCAN+rVV10 single point of a molecule in the DFT code, with a search for lower electronic states, 2 runs (3 to 8 atoms): 12 to 18 s each on 8 vCPUs (AMD EPYC).", "search for the step's paths with the learned potential PET-MAD and D3(BJ), 2 runs (109 atoms): 4,893 to 6,119 s each on 32 vCPUs (Intel Xeon).", "first guesses at the step's saddles with the learned potential PET-MAD and D3(BJ), 2 runs (109 atoms): 272 to 466 s each on 16 vCPUs (AMD EPYC, Intel Xeon).", "searches for saddles and their ends with a learned potential, and not DFT, 6 runs (109 atoms): 29 to 277 s each on one shared H100.", "turning groups about their bonds, with no energies, 2 runs: 2 s each on 4 vCPUs (Intel Xeon).", "checks of the proposed structures with the learned potential PET-MAD and D3(BJ), 2 runs (109 atoms): 313 to 354 s each on 8 vCPUs (Intel Xeon).", "r²SCAN+rVV10 search for saddles and their ends in the DFT code, with the learned potential PET-MAD choosing the steps, 2 runs (109 atoms): 1,282 to 4,011 s each on 32 vCPUs (AMD EPYC, Intel Xeon).", "rev-vdW-DF2 single point, with a search for lower electronic states, 4 runs (101 to 109 atoms): 43 to 261 s each on 16 vCPUs (AMD EPYC, Intel Xeon).", "optB88-vdW single point, with a search for lower electronic states, 4 runs (101 to 109 atoms): 29 to 183 s each on 16 vCPUs (AMD EPYC, Intel Xeon).", "HSE06-D3(BJ) single point, with a search for lower electronic states (106 atoms): 19 s on one H100.", "ωB97M-V single point, with a search for lower electronic states (106 atoms): 34 s on one H100.", "rev-vdW-DF2 single point of a molecule in the DFT code, with a search for lower electronic states, 2 runs (3 to 8 atoms): 12 to 17 s each on 8 vCPUs (AMD EPYC).", "optB88-vdW single point of a molecule in the DFT code, with a search for lower electronic states, 2 runs (3 to 8 atoms): 18 to 64 s each on 8 vCPUs (AMD EPYC, Intel Xeon).", "HSE06-D3(BJ) single point of a molecule in the DFT code, with a search for lower electronic states, 2 runs (3 to 8 atoms): 15 to 41 s each on 8 vCPUs (AMD EPYC, Intel Xeon).", "ωB97M-V single point of a molecule in the DFT code, with a search for lower electronic states, 2 runs (3 to 8 atoms): 117 to 167 s each on 8 vCPUs (Intel Xeon).", "HSE06-D3(BJ) single point, with a search for lower electronic states (101 atoms): 14 s on one H200.", "ωB97M-V single point, with a search for lower electronic states (101 atoms): 24 s on one H200.", "rev-vdW-DF2 single points on 5 structures in the DFT code, with a search for lower electronic states (109 atoms): 199 s on 16 vCPUs (AMD EPYC).", "optB88-vdW single points on 5 structures in the DFT code, with a search for lower electronic states (109 atoms): 231 s on 16 vCPUs (AMD EPYC).", "HSE06-D3(BJ) single points on 5 structures in the DFT code, with a search for lower electronic states (109 atoms): 74 s on one H100.", "ωB97M-V single points on 5 structures in the DFT code, with a search for lower electronic states (109 atoms): 180 s on one H100.", "HSE06-D3(BJ) single point, with a search for lower electronic states, 2 runs (109 atoms): 151 to 398 s each on 16 vCPUs (AMD EPYC, Intel Xeon).", "ωB97M-V single point, with a search for lower electronic states, 2 runs (109 atoms): 489 to 1,541 s each on 16 vCPUs (AMD EPYC, Intel Xeon).", "rev-vdW-DF2 single points on 3 structures in the DFT code, with a search for lower electronic states (109 atoms): 214 s on 16 vCPUs (AMD EPYC).", "optB88-vdW single points on 3 structures in the DFT code, with a search for lower electronic states (109 atoms): 134 s on 16 vCPUs (AMD EPYC).", "HSE06-D3(BJ) single points on 3 structures in the DFT code, with a search for lower electronic states (109 atoms): 46 s on one H100.", "ωB97M-V single points on 3 structures in the DFT code, with a search for lower electronic states (109 atoms): 1,981 s on 16 vCPUs (AMD EPYC).", "r²SCAN+rVV10 force constants by finite differences in the DFT code, 11 runs (101 to 109 atoms): 200 to 1,190 s each on 16 vCPUs (AMD EPYC, Intel Xeon).", "r²SCAN+rVV10 force constants by finite differences in the DFT code, 2 runs (3 to 8 atoms): 80 to 187 s each on 8 vCPUs (AMD EPYC, Intel Xeon).", "single points of a molecule or a capped cluster in HSE06-D3(BJ), ωB97M-V, r²SCAN+rVV10, in a triple-zeta basis, in the DFT code, 8 runs (3 to 17 atoms): 5 to 36 s each on 8 vCPUs (Intel Xeon).", "CCSD(T) of a molecule or a capped cluster in a triple-zeta basis, with MP2 in a quadruple-zeta one, in the DFT code, 2 runs (3 to 9 atoms): 6 to 63 s each on 8 vCPUs (Intel Xeon).", "CCSD(T) of a molecule or a capped cluster in a triple-zeta basis, with MP2 in a quadruple-zeta one, in the DFT code (8 atoms): 77 s on 16 vCPUs (Intel Xeon).", "CCSD(T) of a molecule or a capped cluster in a triple-zeta basis, with MP2 in a quadruple-zeta one, in the DFT code, 5 runs (14 to 17 atoms): 49 to 88 s each on 32 vCPUs (AMD EPYC, Intel Xeon)."]}